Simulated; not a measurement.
{"formula": "TiCoPt6", "space_group": "P4/mmm", "property": "Bader charges", "method": {"name": "r²SCAN, with Bader's analysis of the density", "program": "our DFT code", "known_error": "In our tests on over 100 crystals, our DFT code's and VASP's mean charges of an element differed by 0.01 e in the median, and by about 0.3 e at most, in perchlorates, where our DFT code's match a calculation with all the electrons."}, "notes": ["A Bader charge is not an oxidation state: in a salt it's usually smaller, and in an alloy it also counts how the atoms share the space.", "Our own script averages the atoms' charges, and gives any maximum of the density on a bond between two like atoms of a non-metal or metalloid to those atoms.", "Electrons between the atoms, as in an electride, count as an atom's unless the density has a maximum there.", "The values leave out spin–orbit coupling.", "The remaining notes are on the crystal's structure and ground state.", "r²SCAN can give a metal moments that are too large, or that the real one lacks, and can choose the wrong order."], "values": {"mean_charges_e": {"Ti": 1.7, "Co": 0.78, "Pt": -0.41}, "mean_basin_volumes_Å3": {"Ti": 8.6, "Co": 10.0, "Pt": 16.6}}, "structure": {"cell": {"a": 5.519, "c": 3.883}, "sites": [["Ti", "1a", 0, 0, 0], ["Co", "1c", 0.5, 0.5, 0], ["Pt", "2f", 0, 0.5, 0], ["Pt", "4k", 0.2488, 0.2488, 0.5]], "relaxed_in": "r²SCAN", "starting_structure": "a calculated one from the Alexandria database"}, "ground_state": {"method": "r²SCAN", "program": "our DFT code", "energy_above_hull_meV_per_atom": 0, "magnetic_order": "ferromagnetic"}, "run_times": {"this_property": ["Our DFT code, r²SCAN single point with Bader charges (8 atoms, 896 k-points, spin-polarised): 2.3 min on 4 vCPUs (Intel Xeon)."]}}